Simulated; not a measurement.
{"formula": "BaYAuSe3", "space_group": "C2/m", "property": "Bader charges", "method": {"name": "r²SCAN+rVV10, with Bader's analysis of the density", "program": "our DFT code", "known_error": "In our tests on over 100 crystals, our DFT code's and VASP's mean charges of an element differed by 0.01 e in the median, and by about 0.3 e at most, in perchlorates, where our DFT code's match a calculation with all the electrons."}, "notes": ["Sites are numbered by element in the order of the structure's list, and are given only where an element's atoms differ by 0.05 e or more.", "A Bader charge is not an oxidation state: in a salt it's usually smaller, and in an alloy it also counts how the atoms share the space.", "Our own script averages the atoms' charges, and gives any maximum of the density on a bond between two like atoms of a non-metal or metalloid to those atoms.", "The values leave out spin–orbit coupling.", "The remaining notes are on the crystal's structure and ground state.", "The ground state's two gaps alone don't show whether spin–orbit coupling has inverted the bands."], "caution": "The crystal's structure or ground state is in some doubt; see the notes after the results.", "values": {"mean_charges_e": {"Ba": 1.43, "Y": 1.96, "Au": -0.1, "Se": -1.1}, "charges_of_unlike_sites_e": {"Se1": -0.74, "Se2": -0.99, "Se3": -1.09, "Se4": -1.34}, "mean_basin_volumes_Å3": {"Ba": 26.1, "Y": 15.1, "Au": 26.3, "Se": 31.7}}, "structure": {"cell": {"a": 18.395, "b": 4.17, "c": 8.622, "beta": 100.65}, "sites": [["Ba", "4i", 0.1305, 0, 0.5799], ["Y", "4i", 0.1634, 0, 0.0889], ["Au", "4i", 0.4572, 0, 0.7863], ["Se", "2a", 0, 0, 0], ["Se", "2d", 0, 0.5, 0.5], ["Se", "4i", 0.3161, 0, 0.6767], ["Se", "4i", 0.3242, 0, 0.1294]], "relaxed_in": "r²SCAN+rVV10", "starting_structure": "a calculated one from the Open Quantum Materials Database"}, "ground_state": {"method": "r²SCAN+rVV10", "program": "our DFT code", "energy_above_hull_meV_per_atom": 88, "magnetic_order": "none"}, "notes_on_the_results": {"notes": ["The remaining notes are on the crystal's structure and ground state.", "Another structure of this formula, one built by analogy with a form of BaGdAuSe₃, in space group Cmcm, lies 72 meV per atom below the crystal.", "In r²SCAN+rVV10, a gap as narrow as this crystal's is often half the real one, or less."]}, "run_times": {"this_property": ["Our DFT code, r²SCAN+rVV10 single point with Bader charges (12 atoms, 144 k-points): 23 s on 16 vCPUs (Intel Xeon)."]}}